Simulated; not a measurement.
{"formula": "Ni2Pd", "space_group": "I4/mmm", "property": "plasma frequency and Fermi velocity", "method": {"name": "r²SCAN", "program": "The DFT code and BoltzTraP2 26.3.1", "known_error": "In our tests on 28 metals, its plasma frequencies missed the measured ones by 13% in the median and were mostly too high, most of all in the magnets Fe and FeSn, at 1.7 and 2.6 times the measured."}, "notes": ["BoltzTraP2 interpolated the bands from 525 irreducible k-points. The sums over the Fermi surface are at 300 K, without spin–orbit coupling. The plasma frequency is Drude's, unscreened. All electrons are taken to have one mean free path λ, which isn't calculated. Correlations that make electrons heavier are left out.", "These are the figures of the magnetic order that is given, and can change much with that order.", "The remaining notes are on the crystal's structure and ground state.", "r²SCAN can give a metal moments that are too large, or that the real one lacks, and can choose the wrong order."], "values": {"plasma_frequency_eV": 6.66, "rms_fermi_velocity_1e5_m_per_s": 4.61, "resistivity_times_mean_free_path_1e-16_ohm_m2": 6.54, "lowest_plasma_frequency_eV": 6.16, "highest_plasma_frequency_eV": 6.9, "resistivity_times_mean_free_path_along_best_axis_1e-16_ohm_m2": 5.87, "resistivity_times_mean_free_path_along_worst_axis_1e-16_ohm_m2": 8.48, "spin_polarisation_of_current_percent": 26}, "structure": {"cell": {"a": 2.645, "c": 10.399}, "sites": [["Ni", "4e", 0, 0, 0.3229], ["Pd", "2a", 0, 0, 0]], "relaxed_in": "r²SCAN", "starting_structure": "a calculated one from the Alexandria database"}, "ground_state": {"method": "r²SCAN", "program": "dft", "energy_above_hull_meV_per_atom": 47, "magnetic_order": "ferromagnetic"}, "notes_on_the_results": {"notes": ["The plasma frequency is 6.90 eV in the ab plane and 6.16 along c, with a root mean square of 6.66.", "The resistivity times λ is 5.87 × 10⁻¹⁶ Ω m² in the ab plane and 8.48 along c, with a harmonic mean of 6.54.", "The mean plasma frequency is 5.30 eV for the majority spin and 4.04 eV for the minority spin, which add in squares. In these sums the two spins have 0.15 and 0.81 states per eV and atom, with root-mean-square velocities of 9.17 and 3.05 × 10⁵ m/s. With one relaxation time, the current's spin polarisation is 26%, in favour of the majority spin."]}, "run_times": {"this_property": ["r²SCAN single point with band energies, 2 runs (3 atoms, 6,400 k-points, spin-polarised): 29 s (bands at 180 k-points) and 29 s (bands at 320 k-points) on 4 vCPUs (AMD EPYC).", "r²SCAN single point with band energies (3 atoms, 6,400 k-points, bands at 525 k-points, spin-polarised): 14 s on 16 vCPUs (AMD EPYC).", "BoltzTraP2, band interpolation and Boltzmann transport, 2 runs (3 atoms, 13 bands): 39 s (525 irreducible k-points) and 41 s (180 irreducible k-points) on 4 vCPUs (AMD EPYC).", "Together these used 13 vCPU-minutes."]}}